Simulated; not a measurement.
{"guest": "Cl", "face": "Ti₅Si₃(0001)", "about": "Cl in place of Ti, from the face inwards. That bears on whether it gathers at the face of a growing film of Ti5Si3, or is buried in it. The face was cut from the crystal with a = 7.44, c = 5.10 Å, with Si and Ti outermost. In r²SCAN+rVV10 a thinner clean slab has a lower magnetic state, which isn't used.", "method": "Plane-wave PAW DFT in VASP 6.6.1, with its usual datasets at 450 eV. rev-vdW-DF2 made the structures, from the proposals of the learned potential PET-MAD. RPBE, BEEF-vdW and r²SCAN+rVV10 are single points on those, with all lengths scaled to each one's own lattice. The face is an ideal one, in a small cell with no other defect, and energies are electronic unless they say otherwise. The slab is Ti28Si18, 12.8 Å thick with its lowest 16 atoms held, in a cell of 0.48 nm² by 26.3 Å. Its k-mesh is 3×3 for structures and 5×5 for energies, which are extrapolated from a Gaussian smearing of 0.2 eV, and have a dipole correction. The slab's runs have no spin, and each state was tested for a magnet from one start in rev-vdW-DF2. Against rev-vdW-DF2's, lengths are +1.1% in RPBE, +0.2% in BEEF-vdW, +0.0% in r²SCAN+rVV10. The guest is counted from HCl less ½ H2, in the gas, and the atom that it replaces from solid Ti, which needn't be in equilibrium with this compound.", "search": "One Ti atom was replaced in each of 4 of its planes, which belong to 2 unlike sublattices. Energies are compared within each. At each site, PET-MAD relaxed 32 starts up to 1.5 Å off the site, and DFT the lowest one or two that stayed within 2.4 Å of it and left the other atoms on theirs. Any structure in which whole planes of the film had slid was set aside, even if lower, since these values are for the unfaulted film. The guest may be lower between the atoms, on top of the face, or where a neighbour has filled the site, none of which is sought here, and nor is any barrier.", "known_errors": ["Our check against measurements, mostly quoted ones, had only lone atoms in pure metals, with no halogen and only two on a lattice site. It added the interstitials' zero-point energies. For the deepest H's energy against the enthalpy of solution in the bulk, in 14 cases (H), rev-vdW-DF2 was off by a mean 0.11 eV (24% of their mean size), and by 21% in the changes between them, which met our mark. The first figure is 42% in RPBE, 52% in BEEF-vdW and 23% in r²SCAN+rVV10. For the face's state against the deepest, beside the enthalpy of segregation, in 15 cases (C, S, Si and H), rev-vdW-DF2 was off by a mean 0.29 eV (23% of their mean size), and by 56% in the changes between them, which missed our mark. The first figure is 25% in RPBE, 25% in BEEF-vdW and 30% in r²SCAN+rVV10. Those on a lattice site were off by 0.70 eV (50%) and 0.75 eV (79%), against measurements that we had marked beforehand as weak.", "In random samples, the differences between a case's states and tops moved by a mean 0.01 eV (1% of their mean size) and at most 0.10 eV, in 174 cases, with two more k-points each way in rev-vdW-DF2. Lone atoms' formation energies then moved by a mean 0.01 eV (1% of their mean size) and at most 0.14 eV, in 171 cases. The Bader charges' grid wasn't tested.", "Our DFT code, a second code with its own datasets, differed on the energies between states and tops by a mean 0.02 eV (1% of their mean size) and at most 0.14 eV, in 122 cases, and in r²SCAN+rVV10 by a mean 0.02 eV (1% of their mean size) and at most 0.15 eV, in 122 cases. It didn't repeat the formation energies.", "On lattice sites, a larger slab moved those differences in rev-vdW-DF2 by a mean 0.11 eV (13% of their mean size) and at most 0.53 eV, in 18 cases, and the formation energies by a mean 0.09 eV (5% of their mean size) and at most 0.59 eV, in 20 cases.", "Between the atoms, a larger slab moved those differences in rev-vdW-DF2 by a mean 0.08 eV (4% of their mean size) and at most 0.37 eV, in 9 cases, and the formation energies by a mean 0.05 eV (4% of their mean size) and at most 0.20 eV, in 9 cases.", "With three times the starts, on the same potential, 1 of 119 states and 1 of 15 tops were new or over 0.05 eV lower."], "sites": [{"site_under_the_outermost_atoms_Å": 0.2, "sublattice": "A", "the_guest_lies": "beside or over the vacancy, rather than in it", "formation_energy_eV": {"rev-vdW-DF2": -0.66, "RPBE": -0.21, "BEEF-vdW": -0.49, "r²SCAN+rVV10": -0.62, "range": "0.45 eV, 91% of their mean size", "signs": "agree"}, "energy_over_that_at_5.1_Å_eV": {"rev-vdW-DF2": -2.42, "RPBE": -2.76, "BEEF-vdW": -2.79, "r²SCAN+rVV10": -2.68, "range": "0.37 eV, 14% of their mean size", "signs": "agree"}, "in_rev-vdW-DF2": {"move_off_the_site_Å": 2.26, "height_over_the_clean_face's_outermost_atoms_Å": 1.46, "nearest_neighbours_Å": {"Ti": [2.43, 2.43]}, "bader_charge_e": -0.66, "largest_move_of_a_film_atom_Å": 0.39, "it_and_its_neighbours_Å": "Cl 0.00 0.00 1.46; Ti -1.08 -1.51 -0.11; Ti -1.08 1.51 -0.10"}}, {"site_under_the_outermost_atoms_Å": 1.1, "sublattice": "B", "outcome": "No minimum was found with the guest on that site. DFT's starts ended 1 with one of the film's atoms moved by over 1.5 Å and 2 with the guest over 2.4 Å from the site."}, {"site_under_the_outermost_atoms_Å": 3.8, "sublattice": "B", "the_guest_lies": "in the site", "formation_energy_eV": {"rev-vdW-DF2": 4.27, "RPBE": 5.0, "BEEF-vdW": 4.78, "r²SCAN+rVV10": 4.83, "range": "0.73 eV, 15% of their mean size", "signs": "agree"}, "in_rev-vdW-DF2": {"move_off_the_site_Å": 0.7, "height_over_the_clean_face's_outermost_atoms_Å": -3.82, "nearest_neighbours_Å": {"Ti": [2.46, 2.5, 2.51, 2.58], "Si": [2.48, 2.51, 2.74, 2.77]}, "bader_charge_e": -0.9, "largest_move_of_a_film_atom_Å": 0.37, "it_and_its_neighbours_Å": "Cl 0.00 0.00 -3.82; Ti 0.95 -1.94 -2.65; Si -1.70 -1.06 -2.38; Ti -0.92 -1.94 -5.09; Ti 0.02 0.74 -6.22; Si 1.64 -1.11 -5.37; Ti -0.01 0.77 -1.36; Si 2.38 0.34 -2.50; Si -2.36 0.40 -5.22"}}, {"site_under_the_outermost_atoms_Å": 5.1, "sublattice": "A", "the_guest_lies": "beside or over the vacancy, rather than in it", "formation_energy_eV": {"rev-vdW-DF2": 1.76, "RPBE": 2.56, "BEEF-vdW": 2.3, "r²SCAN+rVV10": 2.06, "range": "0.80 eV, 37% of their mean size", "signs": "agree"}, "in_rev-vdW-DF2": {"move_off_the_site_Å": 2.01, "height_over_the_clean_face's_outermost_atoms_Å": -3.91, "nearest_neighbours_Å": {"Ti": [2.39, 2.39, 2.39, 2.39, 2.43]}, "bader_charge_e": -0.91, "largest_move_of_a_film_atom_Å": 0.28, "it_and_its_neighbours_Å": "Cl 0.00 0.00 -3.91; Ti -1.18 1.65 -5.18; Ti -1.18 -1.65 -5.18; Ti 0.81 1.64 -2.36; Ti 0.81 -1.64 -2.36; Ti -2.01 0.00 -2.54"}}], "doubts": ["Some of these results are doubtful; see the notes after them."], "notes_on_the_results": {"doubts": ["The state at 5.1 Å wasn't fully relaxed, and has a force of 0.07 eV/Å."]}, "run_times": ["rev-vdW-DF2 single points on a crystal at several volumes in VASP, 2 runs (2 to 16 atoms): 539 to 1,258 s each on 16 vCPUs (AMD EPYC, Intel Xeon).", "RPBE single points on a crystal at several volumes in VASP, 2 runs (2 to 16 atoms): 63 to 595 s each on 16 vCPUs (AMD EPYC).", "BEEF-vdW single points on a crystal at several volumes in VASP, 2 runs (2 to 16 atoms): 542 to 1,285 s each on 16 vCPUs (AMD EPYC, Intel Xeon).", "r²SCAN+rVV10 single points on a crystal at several volumes in VASP, 2 runs (2 to 16 atoms): 160 to 1,272 s each on 16 vCPUs (AMD EPYC, Intel Xeon).", "a search with the learned potential PET-MAD, 5 runs (46 atoms): 36 to 90 s each on 16 vCPUs (AMD EPYC).", "rev-vdW-DF2 relaxation of a slab in VASP, with the learned potential PET-MAD choosing the steps, 9 runs (46 atoms): 568 to 4,139 s each on 16 vCPUs (AMD EPYC).", "rev-vdW-DF2 single point on a slab in VASP, with Bader's charges by critic2, 5 runs (46 atoms): 768 to 1,182 s each on 16 vCPUs (AMD EPYC, Intel Xeon).", "RPBE, BEEF-vdW and r²SCAN+rVV10 single points on a slab in VASP, 4 runs (46 atoms): 3,296 to 4,286 s each on 16 vCPUs (AMD EPYC).", "rev-vdW-DF2 test for spin in VASP, 4 runs (46 atoms): 1,364 to 6,682 s each on 16 vCPUs (AMD EPYC, Intel Xeon).", "rev-vdW-DF2 relaxation of a molecule, and its single points in four functionals, in VASP, 2 runs (2 atoms): 132 to 182 s each on 16 vCPUs (AMD EPYC)."]}